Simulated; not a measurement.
{"formula": "Ce3Pb2Sn5", "space_group": "Cmmm", "property": "orbital make-up of the electronic states", "method": {"name": "r²SCAN, with Löwdin's projections of the states", "program": "our DFT code", "known_error": "In our tests on 61 crystals, our DFT code and VASP agreed within 0.05 eV on a centre and 1 point on a share nine times in ten, but another choice of orbitals often changes a share by 10 to 60% of itself, and typically moves a centre by 0.1 eV, or by 0.3 for an early metal's d and 0.7 for a metal's p."}, "notes": ["Our DFT code projects the states on free atoms' orbitals, made orthogonal by Löwdin's method, and our own script averages over energy, so counts and shares are approximate.", "A shell's centre is the mean energy of the middle 80% of its filled states, over all its element's atoms, and its marks are the means around their 10% and 90% points. Its count includes its share of the bonds, so a formally empty shell has one too.", "Energies are from the Fermi level, and states are counted down to −12 eV, or −17 for Ce 5d, Pb 6s, Pb 6p, Sn 5s and Sn 5p. A shell may have gaps between its marks, so its centre is a mean and needn't be a level. Weight in a distant band can pull a mark far out, and the centre too.", "Densities of states are of both spins, and are converged to about 5%, except beside narrow peaks and in dips. Those at the Fermi level are averaged over about 0.1 eV, so beside a steep edge they take in its tail.", "The rest of the states lies in shells that aren't named, such as most elements' outer s, or in no orbital, as between the atoms. Most metals' empty p shells aren't projected on, so their neighbours' counts and shares take in part of that weight.", "The d shell of Ce is wide enough to take in part of the neighbours' states, so its weight in the filled states and at the Fermi level can be too high.", "These states are calculated without spin–orbit coupling, which would split Ce 4f, Pb 6p and Sn 5p.", "The remaining notes are on the crystal's structure and ground state.", "r²SCAN leaves the 4f electron of trivalent Ce at the Fermi level, which can make an insulator a metal. A partly filled 4f shell has several states in r²SCAN, and a calculation can end in one that is up to 0.1 eV per atom above the lowest.", "r²SCAN can give a metal moments that are too large, or that the real one lacks, and can choose the wrong order."], "caution": "The crystal's structure or ground state is in some doubt; see the notes after the results.", "structure": {"cell": {"a": 4.539, "b": 26.238, "c": 4.762}, "sites": [["Ce", "2a", 0, 0, 0], ["Ce", "4i", 0, 0.1856, 0], ["Pb", "4j", 0, 0.0961, 0.5], ["Sn", "2c", 0.5, 0, 0.5], ["Sn", "4i", 0, 0.4068, 0], ["Sn", "4j", 0, 0.2878, 0.5]], "relaxed_in": "r²SCAN", "starting_structure": "a calculated one from the Open Quantum Materials Database"}, "values": {"filled_shells": {"Ce 5d": {"electrons_per_atom": 2.3, "centre_eV": -2.36, "lower_mark_eV": -7.3, "upper_mark_eV": -0.5}, "Ce 4f": {"electrons_per_atom": 1.2, "centre_eV": -0.39, "lower_mark_eV": -1.2, "upper_mark_eV": -0.1}, "Pb 6s": {"electrons_per_atom": 1.6, "centre_eV": -8.55, "lower_mark_eV": -10.1, "upper_mark_eV": -4.2}, "Pb 6p": {"electrons_per_atom": 2.3, "centre_eV": -2.58, "lower_mark_eV": -7.1, "upper_mark_eV": -0.5}, "Sn 5s": {"electrons_per_atom": 1.5, "centre_eV": -6.97, "lower_mark_eV": -9.1, "upper_mark_eV": -3.4}, "Sn 5p": {"electrons_per_atom": 2.5, "centre_eV": -2.26, "lower_mark_eV": -6.1, "upper_mark_eV": -0.6}}, "states_at_the_fermi_level_per_eV_per_atom": 0.59, "mean_states_per_eV_per_atom_in_ranges_from_the_fermi_level": {"−1.5 to 0 eV": 0.79, "−0.3 to 0 eV": 0.93, "0 to 0.3 eV": 0.54, "0 to 1.5 eV": 1.86}, "shares_at_the_fermi_level_percent": {"Ce 4f": 34, "Sn 5p": 25, "Ce 5d": 19, "Pb 6p": 14, "Sn 5s": 4, "Pb 6s": 1, "the rest": 2}, "states_at_the_fermi_level_per_eV_per_atom_of_its_element": {"Ce 5d": 0.38, "Ce 4f": 0.67, "Pb 6s": 0.038, "Pb 6p": 0.41, "Sn 5s": 0.049, "Sn 5p": 0.29}}, "ground_state": {"method": "r²SCAN", "program": "our DFT code", "energy_above_hull_meV_per_atom": 6, "magnetic_order": "ferromagnetic", "kind_of_order_is_decided_in_this_method": false}, "notes_on_the_results": {"notes": ["Within 1.5 eV of the Fermi level the density of states, per eV and atom and averaged over about 0.1 eV, is highest (5.86) at the upper end of that range. Within 1.5 eV of the Fermi level it is lowest (0.52) at +0.15 eV.", "The remaining notes are on the crystal's structure and ground state.", "The magnetic order is undecided, since the lowest states are too close to rank with confidence."]}, "run_times": {"this_property": ["Our DFT code, r²SCAN single point with density of states (10 atoms, 8×8×8 k-mesh, 3,150-point k-mesh for the density of states, spin-polarised): 11 min on 16 vCPUs (Intel Xeon)."]}}